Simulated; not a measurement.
{"material": "Fd-3m LaNi₂(111) on R-3c InF₃(0001)", "family": "metals on semiconductors and insulators", "design": {"substrate": "InF3", "film": "LaNi2", "fit": 1}, "method": "One abrupt interface between two stoichiometric slabs in vacuum, at 0 K, with the film strained to the substrate. Indices are on the axes of each space group's standard setting. Each crystal was relaxed beforehand in r²SCAN+rVV10 in VASP. The learned potential PET-MAD ranked its faces and endings, and with D3 chose the arrangement, and but for magnetic metals and some other magnets set the film's thinning and inner displacements and each slab's far face, which DFT holds as they are. r²SCAN+rVV10 in our DFT code (PAW, 480 eV, dipole correction) relaxed up to 6 Å on each side of the interface, and the same atoms of each slab alone, for up to three pairs of endings. The values are those of the pair with the highest work of separation less the cost of its two cuts, which is the potential's less what the bare slabs gain in DFT. Band edges are those of the unstrained bulk crystals in HSE06, plus any spin–orbit shift from r²SCAN in VASP, lined up by the atoms' potentials in each slab's middle, and followed to the interface along any field there.", "check_against_measurements": {"summary": "The barriers were compared with published measurements on 249 pairs, whatever face was measured and with a pair's two barriers related by its measured gap, and were 0.45 eV off for electrons and 0.53 for holes (root mean square), with the largest misses on wide gaps. Their differences between two substrates under one metal beat predicting none, though for electrons only narrowly without the gaps of over 5 eV, but those between two metals on one substrate didn't: they were 0.44 eV off against 0.38, though 70% of those measured at 0.2 eV or more had the right sign. The works were compared with those of 62 pairs, mostly from liquid drops on ceramics or glass and then raised by 28% (the median by which the solid metals' calculated surface energies exceed their liquids' measured surface tensions), and were 0.76 J/m² too high on average, most of all on nitrides, SiC and diamond, and their differences were worse than predicting none (1.04 against 0.54 J/m²). The dipole is unchecked. Where two metals' barriers were calculated to differ by 0.65 eV or more, the measured difference was typically a third of that, so a ranking of metals is the calculation's, and may not hold in real contacts. The 25 electron barriers that were calculated at 0.6 eV or less, with 1.5 eV or more for holes, were 0.5 eV too low on average. About a fifth of the library was added after this comparison: most of its magnets, ordered alloys and semimetals, every crystal of over 24 atoms, and those with Pr, Nd or a noble gas. Eleven electron barriers with those metals, seven of them Cr's, were then 0.77 eV off, or 0.43 without Cr on BN, which was 2.2 eV too low. Three more were stopped unfinished.", "properties": {"electron barrier": {"bar": "missed, with an error in a change of substrate of 0.63 eV, against a bar of 0.40 and 1.31 for predicting no change", "least_change_taken_as_resolved": "0.65 eV"}, "hole barrier": {"bar": "missed, with an error in a change of substrate of 0.80 eV, against a bar of 0.40 and 1.71 for predicting no change", "least_change_taken_as_resolved": "0.8 eV"}}, "failed": {"a barrier's change between two metals on one substrate": "an error of 0.44 eV, against a bar of 0.40 and 0.38 for predicting no change", "work of separation": "an error in a change of 1.04 J/m², against a bar of 0.45 and 0.54 for predicting no change"}}, "known_limit": "Against measurements of liquid metals on crystals with a gap, this method's works of separation did worse than predicting no change. They are those of ideal, clean faces, and can be many times the measured ones, above all on diamond, SiC and nitrides. Our DFT code often warns that a k-mesh, which is shifted off Γ, lacks the crystal's symmetry. For 107 bulk crystals with that warning, the HSE06 gaps were within 0.1 eV of VASP's. Its effect on the slabs is untested.", "warnings": ["Nothing tests how far the two crystals would react in time, or whether this interface could be grown. Other faces, endings or oxygen contents can give very different values."], "caution": "Some of these results are doubtful; see the notes after them.", "substrate": {"formula": "InF3", "space_group": "R-3c", "lattice_lengths_A": [5.083, 5.083, 14.821], "face": "(0001)", "cells_in_the_ending": 2, "outer_planes_before_relaxing": "In, F₆ at 1.2 Å, In₂ at 2.5 Å", "on_the_relaxed_bare_face": "each element's outermost atom lies at a depth of 0.0 Å for F and 0.8 Å for In", "hse06_gap_eV": 6.44, "r2scan_rvv10_gap_without_spin_orbit_coupling_eV": 5.04, "spin_orbit_coupling_included": true, "bare_ionisation_energy_eV": 11.15, "bare_electron_affinity_eV": 4.71}, "film": {"formula": "LaNi2", "space_group": "Fd-3m", "lattice_lengths_A": [7.277, 7.277, 7.277], "face": "(111)", "cells_in_the_ending": 1, "outer_planes_before_relaxing": "La, Ni₃ at 1.6 Å", "on_the_relaxed_bare_face": "each element's outermost atom lies at a depth of 0.0 Å for La and 1.6 Å for Ni", "note": "The lattice lengths are the unstrained crystal's, and the bare levels the strained film's.", "bare_work_function_eV": 2.48}, "fit": "2 cells of LaNi₂(111) on 2 of InF₃(0001), with [10-1] along [11-20], in 44.7 Å² and 100 atoms; the film is strained by −1.2% and −1.2% in the plane and +1.5% along its normal", "values": {"electron_barrier_eV": 0.01, "hole_barrier_eV": 6.43, "work_of_separation_J_per_m2": 3.34, "shortest_distance_across_A": 2.32, "interface_dipole_eV": -2.24}, "standard_errors": {"electron_barrier_eV": 0.2, "hole_barrier_eV": 0.2, "interface_dipole_eV": 0.2}, "definitions": {"electron_barrier_eV": "The substrate's conduction edge less the Fermi level.", "hole_barrier_eV": "The Fermi level less the substrate's valence edge.", "work_of_separation_J_per_m2": "The energy to part the interface into two relaxed slabs, with the film still strained.", "shortest_distance_across_A": "The shortest distance between an atom of the substrate and one of the film.", "interface_dipole_eV": "How far joining raises the film's levels against the substrate's, from where a common vacuum level puts them.", "standard_errors": "Rough allowances for tied endings, a field in a slab, charge in r²SCAN's bands or a semimetal's gap on the k-mesh. They aren't statistical, and leave out the method's own error."}, "search": ["the learned potential PET-MAD, with D3's dispersion, relaxed 32 placings of 2 pairs of endings, and has a work of separation of 3.49 J/m² for this one", "InF₃(0001) is made neutral by a partly filled outer plane, and ends, before relaxing and in 2 cells of its face, in In, F₆ at 1.2 Å, In₂ at 2.5 Å", "LaNi₂ ends, before relaxing and in one cell of its face, in La, Ni₃ at 1.6 Å"], "other_endings": ["in the same DFT with LaNi₂ ending in Ni, La at 0.5 Å, Ni₃ at 2.1 Å, which ranks 0.37 J/m² behind: electron barrier 0.16 eV, hole barrier 6.28 eV, dipole −1.48 eV and work of separation 2.97 J/m², with a bare work function of 3.39 eV for LaNi₂ and Ni–F nearest across (its joined cell's furthest atom, of La, moved 1.62 Å; less sure, for charge in r²SCAN's own bands, a rearranged joined cell, a rearranged bare slab and the start of a reaction or of mixing)"], "bonding": "shortest distance across 2.32 Å (La–F, the film's atom first); contacts within 1.17 times their covalent radii and 0.7 Å of both atoms' shortest: La–F 17.9 per nm² at 2.32–2.54 Å, Ni–In 13.4 per nm² at 2.65–2.85 Å, La–In 2.2 per nm² at 3.03 Å", "structure": {"cell_A": [[-2.541, 4.402, 0.0], [-7.624, -4.402, 0.0], [0.0, 0.0, 44.8]], "symbols": "In F F F F F F In In F F F F F F In In F F F F F F In In F F F F F F In In F F F F F F In In F F F F F F In In F F F F F F In In F F F F F F In Ni La Ni Ni Ni La Ni La Ni Ni Ni La Ni La Ni Ni Ni La Ni La Ni Ni Ni La Ni La Ni Ni Ni La Ni La Ni Ni Ni La", "substrate_atoms": 64, "positions_from_the_learned_potential_A": [[-4.9, -2.67, 7.82], [-5.33, 1.79, 7.05], [-2.08, 1.09, 6.91], [-4.35, -0.77, 7.23], [-6.88, -2.54, 7.07], [-7.57, -0.06, 6.81], [-2.8, 3.58, 6.92], [-2.24, -0.78, 7.76], [-8.66, -1.65, 7.66], [-3.27, -0.03, 9.46], [-6.12, 1.4, 9.43], [-3.45, 3.02, 9.31], [-8.6, -0.09, 9.16], [-0.88, 1.47, 9.32], [-5.87, -1.54, 9.35], [-5.06, -0.01, 10.54], [-0.01, 0.02, 10.58], [-1.67, 0.04, 11.78], [-1.74, 2.93, 11.78], [-4.21, 1.43, 11.78], [-6.76, 0.04, 11.78], [-4.28, -1.47, 11.78], [-6.76, -2.97, 11.78], [-2.54, 1.47, 13.02], [-7.62, 1.47, 13.02], [-3.41, 2.9, 14.25], [-3.35, 0.0, 14.25], [-8.49, -2.9, 14.25], [-5.95, -1.5, 14.25], [-8.43, 0.0, 14.25], [-5.95, 1.5, 14.25], [-5.08, 2.93, 15.49], [-7.62, -1.47, 15.49], [-9.3, -1.43, 16.72], [-6.82, -2.93, 16.72], [-1.67, -0.04, 16.72], [-4.21, -1.43, 16.72], [-4.28, 1.47, 16.72], [-6.76, -0.04, 16.72], [-10.17, 0.0, 17.96], [-5.08, 0.0, 17.96], [-0.87, 1.43, 19.19], [-3.35, 2.93, 19.19], [-8.49, 0.04, 19.19], [-5.95, 1.43, 19.19], [-5.89, -1.47, 19.19], [-3.41, 0.04, 19.19], [-2.56, 1.47, 20.39], [-7.61, 1.47, 20.32], [-6.66, -3.06, 21.67], [-6.72, 0.11, 21.67], [-1.6, 2.76, 21.8], [-4.2, 1.61, 21.74], [-1.87, 0.03, 21.76], [-4.41, -1.49, 21.7], [-7.4, -1.48, 22.71], [-2.75, -1.47, 22.9], [-8.54, -0.64, 24.29], [-7.75, -3.07, 24.15], [-5.89, -1.25, 24.16], [-3.45, 0.17, 24.09], [-6.25, 1.55, 24.21], [-3.8, 3.09, 24.34], [-5.02, 0.3, 25.87], [-3.7, -2.01, 37.91], [-6.25, -0.53, 37.99], [-4.93, 1.63, 36.11], [-3.7, -0.5, 36.12], [-5.02, -2.77, 36.12], [-6.24, -0.54, 34.67], [-6.25, -3.48, 34.0], [-3.7, -2.01, 33.53], [-7.51, 0.19, 31.94], [-6.25, -2.01, 31.94], [-4.98, 0.19, 31.94], [-3.62, -1.96, 30.4], [-6.25, -0.55, 29.91], [-6.23, -3.48, 29.25], [-5.01, -1.31, 27.82], [-6.35, 0.92, 27.87], [-2.38, -1.27, 27.71], [-2.1, 1.83, 25.33], [-8.78, -2.01, 37.91], [-1.17, -0.53, 37.99], [-7.48, -2.77, 36.11], [-8.79, -0.5, 36.12], [-2.48, 1.64, 36.12], [-1.16, -0.54, 34.67], [-3.7, 0.92, 34.0], [-8.78, -2.01, 33.53], [-2.43, 0.19, 31.94], [-3.7, 2.4, 31.94], [-7.52, -4.21, 31.94], [-8.84, -2.05, 30.37], [-1.18, -0.55, 29.84], [-3.68, 0.94, 28.85], [-2.33, 3.25, 27.75], [-1.01, 0.94, 27.74], [-7.49, -1.28, 27.71], [-5.8, -3.13, 25.75]], "relaxed_positions_A": [[-4.9, -2.67, 7.82], [-5.33, 1.79, 7.05], [-2.08, 1.09, 6.91], [-4.35, -0.77, 7.23], [-6.88, -2.54, 7.07], [-7.57, -0.06, 6.81], [-2.8, 3.58, 6.92], [-2.24, -0.78, 7.76], [-8.66, -1.65, 7.66], [-3.27, -0.03, 9.46], [-6.12, 1.4, 9.43], [-3.45, 3.02, 9.31], [-8.6, -0.09, 9.16], [-0.88, 1.47, 9.32], [-5.87, -1.54, 9.35], [-5.06, -0.01, 10.54], [-0.01, 0.02, 10.58], [-1.67, 0.04, 11.78], [-1.74, 2.93, 11.78], [-4.21, 1.43, 11.78], [-6.76, 0.04, 11.78], [-4.28, -1.47, 11.78], [-6.76, -2.97, 11.78], [-2.54, 1.47, 13.02], [-7.62, 1.47, 13.02], [-3.41, 2.9, 14.25], [-3.35, 0.0, 14.25], [-8.49, -2.9, 14.25], [-5.95, -1.5, 14.25], [-8.43, 0.0, 14.25], [-5.95, 1.5, 14.25], [-5.08, 2.93, 15.49], [-7.62, -1.47, 15.49], [-9.3, -1.43, 16.72], [-6.82, -2.93, 16.72], [-1.67, -0.04, 16.72], [-4.21, -1.43, 16.72], [-4.28, 1.47, 16.72], [-6.76, -0.04, 16.72], [-10.17, 0.0, 17.96], [-5.08, 0.0, 17.96], [-0.87, 1.43, 19.19], [-3.35, 2.93, 19.19], [-8.49, 0.04, 19.19], [-5.95, 1.43, 19.19], [-5.89, -1.47, 19.19], [-3.41, 0.04, 19.19], [-2.55, 1.48, 20.43], [-7.6, 1.47, 20.38], [-6.63, -3.06, 21.73], [-6.72, 0.03, 21.61], [-1.56, 2.74, 21.83], [-4.17, 1.61, 21.74], [-1.73, 0.0, 21.66], [-4.24, -1.5, 21.67], [-7.38, -1.48, 22.81], [-2.6, -1.38, 22.94], [-8.48, -0.63, 24.4], [-7.6, -3.02, 24.35], [-5.76, -1.17, 24.06], [-3.24, 0.25, 24.08], [-6.02, 1.63, 24.19], [-3.6, 3.16, 24.36], [-4.77, 0.3, 26.8], [-4.66, -2.57, 38.26], [-7.21, -1.09, 38.34], [-5.9, 1.07, 36.47], [-4.67, -1.06, 36.47], [-5.98, -3.33, 36.47], [-7.2, -1.11, 35.02], [-7.21, -4.04, 34.35], [-4.66, -2.57, 33.88], [-8.48, -0.37, 32.3], [-7.21, -2.57, 32.29], [-5.94, -0.37, 32.29], [-4.85, -2.67, 30.65], [-7.22, -1.11, 30.17], [-7.31, -4.09, 28.85], [-5.93, -1.74, 28.05], [-7.11, 0.33, 28.06], [-3.43, -1.85, 28.08], [-2.06, 1.78, 25.42], [-9.74, -2.57, 38.26], [-2.13, -1.09, 38.34], [-8.44, -3.33, 36.47], [-9.75, -1.06, 36.47], [-3.44, 1.07, 36.47], [-2.12, -1.11, 35.02], [-4.67, 0.36, 34.35], [-9.75, -2.57, 33.88], [-3.4, -0.37, 32.3], [-4.67, 1.83, 32.29], [-8.48, -4.77, 32.29], [-9.58, -2.47, 30.69], [-2.13, -1.1, 30.2], [-4.61, 0.4, 29.83], [-3.55, 2.44, 28.07], [-2.32, 0.3, 28.08], [-8.43, -1.81, 28.01], [-5.36, -2.98, 25.55]], "largest_force_eV_per_A": 0.026}, "notes_on_the_results": {"warnings": ["InF₃'s bare levels, and so the dipole, are those of its partly filled plane, and may be far from a real surface's. So may the line-up, where the crystals hardly bond.", "The Fermi level has reached r²SCAN's own conduction band, whose carriers hold it back, so the barriers are less sure. The edges are read just behind the relaxed atoms.", "The joined cell has rearranged, moving an atom of In in InF₃ by 1.5 Å and an atom of La in LaNi₂ by 3.1 Å, and another search could end elsewhere.", "The crystals have begun to react or mix, and the values include that. These atoms have lost at least half of their shortest bonds to their own crystal, and are bonded to the other: 3 F of InF₃ (from In to La), 1 In of InF₃ (from F to Ni) and 2 La of LaNi₂ (from Ni to F).", "Alone, the slab of InF₃ has rearranged, moving an atom of In by 2.2 Å. Its bare levels are that slab's, and the work is measured against it.", "The calculated cell of InF₃ differs in shape from its measured one by over 5%, so the fit and the strains may not be the real crystal's."]}, "run_times": ["structure search with the learned potential PET-MAD and D3 (100 atoms): 442 s on 16 vCPUs (AMD EPYC).", "r²SCAN+rVV10 potentials and edges of a bulk crystal in our DFT code (8 atoms): 10 s on 16 vCPUs (AMD EPYC).", "HSE06 band edges of a bulk crystal in our DFT code (8 atoms): 8 s on 16 vCPUs (Intel Xeon).", "r²SCAN+rVV10 relaxation of a slab in our DFT code, 2 runs (64 to 100 atoms): 61 to 1,334 s each on 16 vCPUs (AMD EPYC).", "r²SCAN+rVV10 single point of a slab in our DFT code, 2 runs (64 to 100 atoms): 32 to 292 s each on 16 vCPUs (AMD EPYC).", "r²SCAN+rVV10 relaxation of a slab in our DFT code, 3 runs (36 to 100 atoms): 151 to 1,172 s each on 16 vCPUs (AMD EPYC).", "r²SCAN+rVV10 single point of a slab in our DFT code, 3 runs (36 to 100 atoms): 107 to 730 s each on 16 vCPUs (AMD EPYC)."]}